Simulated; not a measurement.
{"film": "amorphous InGaZnO₄ (cooled at 3 K/ps)", "defect": "one added H", "method": "Plane-wave PAW DFT in VASP 6.6.1, with the potentials In_d, Ga_d_GW, Zn, O and H, at 450 eV, in a periodic amorphous cell of about 72 metal atoms, made self-consistent at the one k-point (¼, ¼, ¼). Each run begins with a rough one in PBEsol, which in a charged cell gives a BRMIX warning, as it starts from neutral atoms. Every run is a single point at a structure that r²SCAN relaxed in our DFT code, in a cell that a learned potential had quenched. A defect's structure is a minimum from a search about one site. It needn't be the lowest there, nor its charge the stable one. The cell has one defect for about 100 O, and a uniform background cancels any charge. Its O are matched to the perfect film's by the least movement, which also names any vacant site, and a distance from the defect is from the nearest of that site and its H. The O K edge is the absorption of X-rays by one O's 1s electron, in the dipole approximation, as the mean of three polarisations. The cell is made self-consistent, without spin, with a whole 1s electron or half of one taken from that O and from the cell, in the meta-GGA r²SCAN or LAK. With that density held, the empty levels are found at four special k-points. A line's energy is its level, plus the cost in total energy of the whole hole in the same functional, plus one constant for each method, which puts crystalline ZnO's highest peak at 537.6 eV, the median of seven published spectra, which span 1.1 eV. Lines are Gaussians, 1 eV wide at half height, and there are no vibrations or excitations of a second electron. Everything is for 528 to 548 eV. The edge is where the cross-section first reaches 0.25 Mb, the mean energy is weighted by it, and a peak is a maximum that stands out by 3% of the highest. An initial-state shift is the depth of r²SCAN's 1s level with no hole, less the mean in the perfect cell. For that, the levels of the half of the atoms that lie furthest from the defect are aligned with the perfect cell's. The O is the hydroxyl's, or at a vacancy the one within 4 Å whose level the vacancy changes most, up or down. It's compared with the O at the same site of the perfect film. A film's spectrum would be the mean over all its O. The initial-state shifts aren't corrected for the charged defect's periodic images or background. In, Ga and Zn count as bonded to O within 2.65, 2.35 and 2.5 Å, and to H within 2.45, 2.2 and 2.25, and H to O within 1.3.", "film's_making": "The film is modelled by 8 cubic, periodic and stoichiometric cells of 168 atoms, with no surface and no hydrogen of their own. A learned potential cooled each from a melt, at 3 K/ps from 1,900 to 700 K, at no pressure. r²SCAN relaxed the cells to zero pressure, though a cube keeps a shear stress of about 1 GPa, and aged them: it put a vacancy (neutral, and +2) or a proton at each O, or a hydride beside each metal atom, relaxed, undid that and relaxed again, and kept any form that was over 0.04 eV lower with no O–O or metal–metal bond. A wider search can still find lower ones. A sputtered or ALD film isn't made so, and its structure may differ.", "known_errors": "At three sites in r²SCAN with a whole hole, a 3×3×3 mesh in place of the four k-points changed the cross-section by 1% on average, and moved the edge and peaks by at most 0.1 eV, though a faint peak can come or go. No larger cell was tried, and no second code has repeated a spectrum.", "lab_check": "Six measured peaks of crystalline β-Ga₂O₃, In₂O₃ and Mg(OH)₂ were compared with our nearest ones. On the scale that we had fixed beforehand, from the highest peaks of ZnO and MgO, r²SCAN's with a whole hole were 1.0 eV off on average, or 30% of the peaks' spacing, which misses our bar of 15%. That matched different peaks of MgO, so after seeing the spectra we set the scale here on ZnO alone. On it the miss is 0.5 eV (15%) with a whole hole in either functional, which is no fresh test. Half a hole does as well on the oxides, but gives no separate first peak in the hydroxide. The heights weren't checked, and we found no measured spectrum of a film like these or of a defect.", "series": "O K edges: added H atoms in amorphous InGaZnO₄ (cooled at 3 K/ps)", "cell": {"name": "cell 1, site 140", "atoms_with_no_defect": "In24 Ga24 Zn24 O96", "side_Å": 12.86, "film's_density_g/cm³": 5.88}, "charge": "+1", "hydrogen_is": "a hydroxyl", "atoms_within_4_Å_of_the_defect_or_described_below,_by_their_numbers_in_this_cell,_xyz_in_Å": "H 168: 0.00 0.00 0.00; O 152: 0.47 -0.85 0.01; O 164: -0.72 1.74 1.09; O 96: 0.00 1.16 -2.13; Zn 57: 1.46 -0.93 1.71; In 19: 1.31 -1.47 -1.83; Zn 53: -1.84 0.33 -2.22; O 140: 2.31 0.80 1.56; Ga 31: 1.75 1.64 -1.77; Zn 60: 1.14 2.37 1.47; Ga 29: -0.84 0.91 2.81; O 161: -2.33 -0.43 2.10; O 105: -1.02 -1.41 -2.77; O 155: 0.14 -0.66 3.25; O 149: -3.35 0.00 -0.95; O 131: -2.08 -2.79 0.10; Ga 34: -1.43 -2.83 -1.60; Ga 33: -1.99 2.91 0.46; Zn 51: -1.26 -1.95 2.74; O 72: 2.73 0.15 -2.33; O 84: 2.51 2.57 -0.42; O 165: 0.35 -3.31 -1.64; In 21: -3.59 -1.42 0.63; O 98: 3.14 -2.23 -0.95", "about_this_form": ["The film doesn't go back once this defect is undone, so its changes include a lasting rearrangement."], "O": "atom 152", "is": "a hydroxyl's O", "neighbours_(and_how_many_O_each_metal_has)": "Zn at 1.97 Å (4 O), In at 2.12 Å (6 O); H at 0.971 Å", "from_the_defect_Å": 0.97, "in_the_perfect_film": "Ga at 1.86 Å (4 O), Zn at 1.94 Å (4 O), In at 2.09 Å (5 O)", "moved_from_there_Å": 0.67, "initial-state_shift_in_r²SCAN_eV": 0.42, "of_which_the_change_from_the_perfect_film_eV": 0.63, "absorption_in_the_perfect_film": {"cross-section_in_Mb_at_every_0.5_eV_from_528_eV": {"r²SCAN, whole hole": "0.00 0.00 0.00 0.00 0.00 0.02 0.06 0.15 0.31 0.56 0.86 0.96 0.87 0.84 0.79 0.72 0.73 0.74 0.76 0.82 0.79 0.71 0.61 0.53 0.50 0.46 0.42 0.42 0.39 0.39 0.43 0.45 0.41 0.41 0.43 0.40 0.34 0.32 0.33 0.35 0.37", "r²SCAN, half a hole": "0.00 0.00 0.00 0.00 0.01 0.04 0.10 0.18 0.28 0.49 0.72 0.81 0.90 0.99 0.89 0.76 0.75 0.85 0.97 1.03 0.99 0.88 0.72 0.68 0.67 0.61 0.56 0.53 0.50 0.52 0.55 0.51 0.50 0.53 0.49 0.43 0.39 0.38 0.39 0.40 0.41", "LAK, whole hole": "0.00 0.00 0.00 0.00 0.00 0.02 0.06 0.16 0.32 0.58 0.89 0.98 0.88 0.83 0.77 0.71 0.71 0.72 0.73 0.78 0.73 0.65 0.57 0.50 0.48 0.45 0.43 0.42 0.39 0.38 0.41 0.44 0.40 0.41 0.42 0.38 0.33 0.31 0.32 0.35 0.36"}, "peaks_in_eV_(and_Mb)": {"r²SCAN, whole hole": "533.4 (0.96), 537.6 (0.83), 543.4 (0.46)", "r²SCAN, half a hole": "534.5 (0.99), 537.5 (1.03), 543.0 (0.55), 544.5 (0.53)", "LAK, whole hole": "533.4 (0.98), 537.5 (0.78), 543.4 (0.44)"}, "edge_eV": {"r²SCAN, whole hole": 531.83, "r²SCAN, half a hole": 531.87, "LAK, whole hole": 531.81}, "mean_energy_eV": {"r²SCAN, whole hole": 538.54, "r²SCAN, half a hole": 538.83, "LAK, whole hole": 538.48}}, "absorption_with_the_defect": {"cross-section_in_Mb_at_every_0.5_eV_from_528_eV": {"r²SCAN, whole hole": "0.00 0.00 0.00 0.00 0.00 0.00 0.00 0.01 0.03 0.08 0.16 0.29 0.56 0.81 0.90 0.96 1.00 1.07 1.04 0.98 0.97 1.03 1.08 0.93 0.72 0.57 0.48 0.44 0.40 0.37 0.37 0.40 0.41 0.42 0.41 0.39 0.41 0.44 0.45 0.42 0.36", "r²SCAN, half a hole": "0.00 0.00 0.00 0.00 0.00 0.00 0.01 0.02 0.05 0.10 0.16 0.27 0.47 0.62 0.66 0.67 0.68 0.69 0.70 0.80 1.00 1.27 1.36 1.27 1.15 1.01 0.84 0.68 0.55 0.49 0.50 0.53 0.55 0.53 0.47 0.47 0.49 0.52 0.52 0.47 0.39", "LAK, whole hole": "0.00 0.00 0.00 0.00 0.00 0.00 0.00 0.01 0.03 0.08 0.15 0.28 0.54 0.84 1.00 1.06 1.06 1.06 1.02 0.96 0.89 0.91 1.01 0.94 0.72 0.57 0.47 0.42 0.40 0.37 0.36 0.39 0.40 0.41 0.41 0.40 0.41 0.44 0.45 0.41 0.36"}, "peaks_in_eV_(and_Mb)": {"r²SCAN, whole hole": "536.6 (1.07), 538.9 (1.08), 546.8 (0.45)", "r²SCAN, half a hole": "538.9 (1.36), 544.0 (0.56), 546.7 (0.53)", "LAK, whole hole": "535.7 (1.06), 539.1 (1.02), 546.8 (0.45)"}, "edge_eV": {"r²SCAN, whole hole": 533.37, "r²SCAN, half a hole": 533.43, "LAK, whole hole": 533.43}, "mean_energy_eV": {"r²SCAN, whole hole": 539.36, "r²SCAN, half a hole": 540.05, "LAK, whole hole": 539.32}}, "change_from_the_perfect_film_eV": {"edge": {"r²SCAN, whole hole": 1.54, "r²SCAN, half a hole": 1.56, "LAK, whole hole": 1.61}, "mean energy": {"r²SCAN, whole hole": 0.83, "r²SCAN, half a hole": 1.22, "LAK, whole hole": 0.84}}, "run_times": ["r²SCAN ground state, with core levels and field gradients, in VASP, 2 runs (168 to 169 atoms): 471 to 571 s each on 16 vCPUs (Intel Xeon).", "r²SCAN single point with a core hole, and its absorption at that density, in VASP, 2 runs (168 to 169 atoms): 2,109 to 2,264 s each on 16 vCPUs (AMD EPYC, Intel Xeon).", "r²SCAN single point with half a core hole, and its absorption at that density, in VASP, 2 runs (168 to 169 atoms): 1,914 to 2,825 s each on 16 vCPUs (AMD EPYC, Intel Xeon).", "LAK single point with a core hole, and its absorption at that density, in VASP, 2 runs (168 to 169 atoms): 1,635 to 2,495 s each on 16 vCPUs (AMD EPYC, Intel Xeon).", "LAK ground state, with core levels and field gradients, in VASP, 2 runs (168 to 169 atoms): 669 to 701 s each on 16 vCPUs (AMD EPYC, Intel Xeon)."]}